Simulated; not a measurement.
{"formula": "PdPtAg", "space_group": "P3m1", "property": "electric field gradients and quadrupole couplings", "method": {"name": "r²SCAN", "program": "our DFT code", "known_error": "These runs use's own PAW data, which differ from the ground state's."}, "notes": ["The gradients are for atoms at rest. Vzz is the tensor's principal value of largest size. A coupling is the size of eQVzz/h, for the isotope's tabulated quadrupole moment Q (Stone, IAEA, INDC(NDS)-0833, 2021).", "Spin–orbit coupling is left out, which can move the gradients at and beside Pt. In our tests it moved some heavy elements' by next to nothing, and Bi's in Bi₂Se₃ by over half.", "We haven't compared a gradient at Pt with measurement, so the known error doesn't cover it."], "caution": "Some of these results are doubtful; see the notes after them.", "structure": {"cell": {"a": 2.778, "c": 7.028}, "sites": [["Pd", "1a", 0, 0, 0], ["Pt", "1b", "1/3", "2/3", 0.329], ["Ag", "1c", "2/3", "1/3", 0.6683]], "relaxed_in": "r²SCAN", "starting_structure": "a calculated one from the Alexandria database"}, "values": {"sites": {"Pd": {"Vzz_1e21_V_per_m2": -3.6, "asymmetry": 0.0, "isotope": "105Pd", "quadrupole_coupling_size_MHz": 57.5, "highest_NQR_line_MHz": 17.3}, "Pt": {"Vzz_1e21_V_per_m2": -8.84, "asymmetry": 0.0, "Vzz_axis": "along c"}, "Ag": {"Vzz_1e21_V_per_m2": -3.48, "asymmetry": 0.0}}}, "ground_state": {"method": "r²SCAN", "program": "our DFT code", "energy_above_hull_meV_per_atom": 28, "magnetic_order": "none"}, "notes_on_the_results": {"notes": ["By Löwdin's projections in our DFT code, Pt's d orbitals hold 9.03 electrons, and dxy + dx²−y² − (dxz + dyz)/2 − dz² is −0.28, with z along the axis of Vzz. These counts move charge from anions to cations, so they compare only between sites with like neighbours, and to about 0.03 electron. A positive imbalance makes Vzz more positive, but uneven p orbitals, which aren't counted, often outweigh it.", "The gradient at Pd and Pt is what is left of large parts that cancel. In our repeats of gradients over 0.3 × 10²¹ V/m² that passed our other checks, our DFT code's and VASP's sizes differed by over a quarter at 3 of 36 sites of Pd.", "At Pd and Ag, a coarser mesh of k-points may change the gradient by up to a quarter, or by 0.04 × 10²¹ V/m² where it is small."]}, "run_times": {"this_property": ["Our DFT code, r²SCAN single point with electric field gradients (3 atoms, 24,696 k-points): 2.4 min on 4 vCPUs (Intel Xeon).", "Our DFT code, r²SCAN single point with electric field gradients on a coarser k-mesh as a check (3 atoms, 9,000 k-points): 72 s on 4 vCPUs (Intel Xeon).", "Our DFT code, r²SCAN single point (3 atoms, 4,608 k-points): 24 s on 4 vCPUs (AMD EPYC).", "Together these used 16 vCPU-minutes."]}}